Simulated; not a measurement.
{"formula": "TiCr3Al2C2", "space_group": "P3m1", "property": "electric field gradients and quadrupole couplings", "method": {"name": "r²SCAN", "program": "dft", "known_error": "In our tests on 74 crystals, none a known magnet or with a U, 83 quadrupole couplings lay typically 10% from the measured ones, but small ones can be far off, and in four salts with nearly degenerate d orbitals Fe's Mössbauer splittings were mostly 1.6 to 3 times too large."}, "notes": ["The gradients are for atoms at rest. Vzz is the tensor's principal value of largest size. A coupling is the size of eQVzz/h, for the isotope's tabulated quadrupole moment Q (Stone, IAEA, INDC(NDS)-0833, 2021). A site's number counts its element's sites in the structure's order.", "The gradients are those of the magnetic state, whose order, uneven filling of the orbitals or slight distortion can give a site a gradient or an asymmetry that the structure's symmetry forbids. Where it makes a site's atoms differ, the largest is given. An NQR line leaves out the hyperfine field of that order, which would split it.", "The remaining notes are on the crystal's structure and ground state.", "r²SCAN puts the magnetic metals Cr, Fe and Co too low in energy beside many of their compounds, so one that has been made can seem unstable, most of all where that element is among its competing phases.", "r²SCAN can give a metal moments that are too large, or that the real one lacks, and can choose the wrong order."], "caution": "Some of these results are doubtful; see the notes after them.", "values": {"sites": {"Ti": {"Vzz_1e21_V_per_m2": 3.47, "asymmetry": 0.08, "isotope": "49Ti", "quadrupole_coupling_size_MHz": 20.8, "highest_NQR_line_MHz": 4.44}, "Cr1": {"Vzz_1e21_V_per_m2": 0.25, "asymmetry": 0.98, "isotope": "53Cr", "quadrupole_coupling_size_MHz": 0.896, "highest_NQR_line_MHz": 0.515}, "Cr2": {"Vzz_1e21_V_per_m2": -1.28, "asymmetry": 0.49, "isotope": "53Cr", "quadrupole_coupling_size_MHz": 4.64, "highest_NQR_line_MHz": 2.41}, "Cr3": {"Vzz_1e21_V_per_m2": -1.67, "asymmetry": 0.1, "isotope": "53Cr", "quadrupole_coupling_size_MHz": 6.05, "highest_NQR_line_MHz": 3.03}, "Al1": {"Vzz_1e21_V_per_m2": -3.54, "asymmetry": 0.06, "Vzz_axis": "along c", "isotope": "27Al", "quadrupole_coupling_size_MHz": 12.5, "highest_NQR_line_MHz": 3.76}, "Al2": {"Vzz_1e21_V_per_m2": -3.59, "asymmetry": 0.06, "Vzz_axis": "along c", "isotope": "27Al", "quadrupole_coupling_size_MHz": 12.7, "highest_NQR_line_MHz": 3.82}, "C1": {"Vzz_1e21_V_per_m2": 0.51, "asymmetry": 0.42}, "C2": {"Vzz_1e21_V_per_m2": 0.2, "asymmetry": 0.1}}}, "structure": {"cell": {"a": 2.902, "c": 13.006}, "sites": [["Ti", "1a", 0, 0, 0], ["Cr", "1a", 0, 0, 0.3355], ["Cr", "1b", "1/3", "2/3", 0.5004], ["Cr", "1b", "1/3", "2/3", 0.8244], ["Al", "1a", 0, 0, 0.6615], ["Al", "1b", "1/3", "2/3", 0.1765], ["C", "1c", "2/3", "1/3", 0.4169], ["C", "1c", "2/3", "1/3", 0.9054]], "relaxed_in": "r²SCAN", "starting_structure": "a calculated one from the Materials Project"}, "ground_state": {"method": "r²SCAN", "program": "dft", "energy_above_hull_meV_per_atom": 96, "magnetic_order": "antiferromagnetic"}, "notes_on_the_results": {"notes": ["By Löwdin's projections, Al1's p orbital along the axis of Vzz holds 0.95 electrons, and the two across it 0.67 each on average; Al2's p orbital along the axis of Vzz holds 0.99 electrons, and the two across it 0.69 each on average. These counts move charge from anions to cations, so they compare only between sites with like neighbours, and to about 0.03 electron. In our tests such counts followed large changes of a gradient, but not always those of about 10%.", "At Ti, Cr1, Cr2, Cr3, C1 and C2, a coarser mesh of k-points may change the gradient by up to a quarter, or by 0.04 × 10²¹ V/m² where it is small.", "Where the asymmetry is near 1, Vzz's sign and axis say little.", "The remaining notes are on the crystal's structure and ground state.", "In its magnetic order, a distortion strains the crystal by up to 0.6% and shifts atoms by up to 0.03 Å, which is averaged out in the structure that is given."]}, "run_times": {"this_property": ["r²SCAN single point with electric field gradients, 2 runs (16 atoms, spin-polarised): 48 s (440 k-points) and 83 s (968 k-points) on 16 vCPUs (AMD EPYC).", "r²SCAN single point (16 atoms, 440 k-points, spin-polarised): 54 s on 16 vCPUs (AMD EPYC).", "Together these used 49 vCPU-minutes."]}}